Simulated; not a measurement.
{"formula": "ScNi4Al3", "space_group": "R-3m", "property": "plasma frequency and Fermi velocity", "method": {"name": "r²SCAN", "program": "The DFT code and BoltzTraP2 26.3.1", "known_error": "In our tests on 28 metals, its plasma frequencies missed the measured ones by 13% in the median and were mostly too high, most of all in the magnets Fe and FeSn, at 1.7 and 2.6 times the measured."}, "notes": ["BoltzTraP2 interpolated the bands from 4336 irreducible k-points. The sums over the Fermi surface are at 300 K, without spin–orbit coupling. The plasma frequency is Drude's, unscreened. All electrons are taken to have one mean free path λ, which isn't calculated. Correlations that make electrons heavier are left out."], "values": {"plasma_frequency_eV": 5.05, "rms_fermi_velocity_1e5_m_per_s": 5.3, "resistivity_times_mean_free_path_1e-16_ohm_m2": 10.7, "lowest_plasma_frequency_eV": 4.72, "highest_plasma_frequency_eV": 5.21, "resistivity_times_mean_free_path_along_best_axis_1e-16_ohm_m2": 10.2, "resistivity_times_mean_free_path_along_worst_axis_1e-16_ohm_m2": 11.8}, "structure": {"cell": {"a": 4.137, "c": 20.515}, "sites": [["Sc", "3a", 0, 0, 0], ["Ni", "6c", 0, 0, 0.1275], ["Ni", "6c", 0, 0, 0.3804], ["Al", "3b", 0, 0, 0.5], ["Al", "6c", 0, 0, 0.2476]], "relaxed_in": "r²SCAN", "starting_structure": "a calculated one from the Alexandria database"}, "ground_state": {"method": "r²SCAN", "program": "dft", "energy_above_hull_meV_per_atom": 27, "magnetic_order": "none"}, "notes_on_the_results": {"notes": ["The plasma frequency is 5.21 eV in the ab plane and 4.72 along c, with a root mean square of 5.05. On their own k-mesh, these sums have 0.44 states per eV and atom at the Fermi level.", "The resistivity times λ is 10.2 × 10⁻¹⁶ Ω m² in the ab plane and 11.8 along c, with a harmonic mean of 10.7."]}, "run_times": {"this_property": ["r²SCAN single point with band energies, 2 runs (8 atoms, 500 k-points): 14 s (bands at 213 k-points) and 17 s (bands at 98 k-points) on 4 vCPUs (AMD EPYC).", "r²SCAN single point with band energies, 9 runs (8 atoms, 500 k-points): from 8 s (bands at 320 k-points) to 15 s (bands at 1,513 k-points) on 16 vCPUs (AMD EPYC), summing to 96 s.", "BoltzTraP2, band interpolation and Boltzmann transport, 4 runs (8 atoms, 5 bands): from 6 s (98 irreducible k-points) to 14 s (1,513 irreducible k-points) on 4 vCPUs (Intel Xeon), summing to 32 s.", "BoltzTraP2, band interpolation and Boltzmann transport (8 atoms, 5 bands, 4,336 irreducible k-points): 95 s on 32 vCPUs (AMD EPYC).", "Together these used 80 vCPU-minutes."]}}